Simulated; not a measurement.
{"formula": "As", "space_group": "Pm-3m", "property": "Bader charges", "method": {"name": "r²SCAN, with Bader's analysis of the density", "program": "our DFT code", "known_error": "In our tests on over 100 crystals, our DFT code's and VASP's mean charges of an element differed by 0.01 e in the median, and by about 0.3 e at most, in perchlorates, where our DFT code's match a calculation with all the electrons."}, "notes": ["A Bader charge is not an oxidation state: in a salt it's usually smaller, and in an alloy it also counts how the atoms share the space.", "Our own script averages the atoms' charges, and gives any maximum of the density on a bond between two like atoms of a non-metal or metalloid to those atoms.", "Electrons between the atoms, as in an electride, count as an atom's unless the density has a maximum there."], "values": {"mean_charges_e": {"As": 0.0}, "mean_basin_volumes_Å3": {"As": 19.8}}, "structure": {"cell": {"a": 2.706}, "sites": [["As", "1a", 0, 0, 0]], "relaxed_in": "r²SCAN", "starting_structure": "a calculated one from the Open Quantum Materials Database"}, "ground_state": {"method": "r²SCAN", "program": "our DFT code", "energy_above_hull_meV_per_atom": 166, "magnetic_order": "none"}, "notes_on_the_results": {"notes": ["The remaining notes are on the crystal's structure and ground state.", "The crystal lies 166 meV per atom above another structure of this formula, one from the Materials Project in space group R-3m, whose strongest bonds, judged by their lengths, form layers."]}, "run_times": {"this_property": ["Our DFT code, r²SCAN single point with Bader charges (1 atom, 9,826 k-points): 3 s on 4 vCPUs (AMD EPYC)."]}}